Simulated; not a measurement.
{"formula": "CaOBr2", "space_group": "Cm", "property": "band gap", "method": {"name": "HSE06, without phonons or spin–orbit coupling, but for the values that name the coupling", "program": "dft", "known_error": "In our tests on 150 semiconductors to which it gave 1 to 4 eV, HSE06 missed the measured gap by 0.3 eV on average, and was up to about 1 eV too narrow in ionic ones."}, "notes": ["In our tests on 16 gaps under 4 eV, HSE06 with the coupling was 0.2 eV narrower than measured on average, and it can be 1 eV narrower in an ionic crystal.", "Coordinates of k are in the reciprocal axes of the conventional cell."], "values": {"band_gap_eV": 3.46, "gap_type": "indirect", "valence_top_at": "Γ", "conduction_bottom_at": "zone-boundary point k = (0, 0, 0.5)", "least_direct_gap_eV": 3.81, "least_direct_gap_at": "zone-boundary point k = (0, 0, 0.5)", "band_gap_with_spin_orbit_eV": 3.4}, "structure": {"cell": {"a": 6.794, "b": 4.005, "c": 7.706, "beta": 112.81}, "sites": [["Ca", "2a", 0, 0, 0], ["O", "2a", 0.299, 0, 0.9071], ["Br", "2a", 0.1039, 0, 0.6545], ["Br", "2a", 0.7747, 0, 0.2597]], "relaxed_in": "r²SCAN", "starting_structure": "a calculated one from the Open Quantum Materials Database"}, "ground_state": {"method": "r²SCAN", "program": "dft", "energy_above_hull_meV_per_atom": 37, "band_gap_eV": 2.47, "magnetic_order": "none"}, "notes_on_the_results": {"notes": ["The gap with spin–orbit coupling is HSE06's, less the 0.06 eV that the coupling takes from the gap in r²SCAN on this structure."]}, "run_times": {"this_property": ["HSE06 single point with band energies (4 atoms, 108 k-points, bands at 3 k-points): 7 s on 16 vCPUs (AMD EPYC).", "r²SCAN+SOC single point with band energies (4 atoms, 96 k-points, with a search for the band edges over many further k-points): 6 s on 16 vCPUs (AMD EPYC).", "Together these used 3.5 vCPU-minutes.", "Of these, the runs added for a study of the band edges with spin–orbit coupling (methods run: r²SCAN+SOC) used 96 vCPU-seconds.", "A calculation may also rest on runs that weren't added for it."]}}